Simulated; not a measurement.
{"formula": "Zn2SeS", "space_group": "P-4m2", "property": "point defect", "of": {"defect": "Al on Zn's site"}, "method": {"name": "HSE06 supercell at one k-point, with the atoms held where r²SCAN left them after a search in PBEsol, and corrected for its size", "program": "VASP 6.6.1, with our DFT code for the band gap and the permittivities, and pydefect 0.10.1 for the correction", "known_error": "Twenty donors' levels were 0.13 eV from measured ones on average, but the eight deeper than 0.1 eV were 0.3 off and the worst 1.2."}, "notes": ["Charges from +1 to −1 were calculated, in a supercell of 48 atoms whose images lie 10.3 Å apart. There, at one mean-value k-point, away from Γ, VASP relaxed twelve defect structures with PBEsol, and then, with r²SCAN, the best at each charge that the defect held. A relaxation stops, often at its first step in the second functional, once it is predicted to gain under 4 meV more in the first or 8 meV in the second, and that gain is counted. One that runs out of steps may have up to 50 meV left. The size correction (after Kumagai and Oba) uses a static permittivity of 9.0.", "Only the nearest neighbours are listed, so longer bonds may be left out.", "The remaining notes are on the crystal's structure and ground state.", "The gap in r²SCAN is typically 20 to 30% too narrow, by our tests."], "caution": "Some of these results are doubtful; see the notes after them.", "structure": {"cell": {"a": 3.909, "c": 5.527}, "sites": [["Zn", "2g", 0, 0.5, 0.2629], ["Se", "1a", 0, 0, 0], ["S", "1c", 0.5, 0.5, 0.5]], "relaxed_in": "r²SCAN", "starting_structure": "a calculated one from the Materials Project"}, "values": {"host_band_gap_eV": 2.76, "stable_charges": [1, 0], "transition_levels": [{"charges": "+1/0", "above_valence_band_eV": 2.73, "below_conduction_band_eV": 0.03, "kind": "shallow donor"}]}, "ground_state": {"method": "r²SCAN", "program": "our DFT code", "energy_above_hull_meV_per_atom": 10, "magnetic_order": "none"}, "notes_on_the_results": {"notes": ["VASP then ran HSE06 on two of the defect's structures and on the perfect cell, with the atoms held. Those are the states that were stable in r²SCAN or might become so, and the hybrid hasn't tested any other charge. The valence-band top is the perfect cell's highest level, moved by r²SCAN's step from its k-point to the true top, and the gap of 2.8 eV is HSE06's by our DFT code.", "As the Fermi level rises through the gap, the defect's charge goes from +1 to 0. (+1/0) is shallow: no deeper state of its electron was found, and a hydrogen-like model with a calculated band mass of 0.17 free-electron masses binds it by roughly 0.029 eV. No negative state was found to be stable in the gap.", "Counting from the valence-band top, the study from r²SCAN's energies, in the same gap, has (+1/0) shallow, about 0.029 eV from the conduction-band bottom by a hydrogen-like model.", "At a charge of +1, it has 2 S at 2.29 Å and 2 Se at 2.38 Å, where Zn had 2 S at 2.35 Å and 2 Se at 2.44 Å.", "In HSE06 some of the charge is in a band at a charge of 0, so that state is left out.", "These further numbers aren't settled. A state at a charge of 0 isn't counted, since some of the charge is in a band. If it is counted, then by HSE06's own states, at +1 and 0, (+1/0) lies 0.62 eV inside the conduction band. The energy of so spread an electron depends on the cell. At its one k-point, the perfect crystal's lowest empty level lies 1.02 eV above the conduction-band bottom, and the electron gains up to 0.13 eV by exchange with itself.", "A shallow level's depth isn't the hybrid's own, since the model takes its mass and permittivity from the study in r²SCAN. HSE06 often makes so wide a gap too narrow, by a few tenths of an eV or, in the widest, by over 2 eV, so levels may lie further from one edge or both than is given, and one just inside the true gap may be missed."]}, "run_times": {"this_property": ["Our DFT code, r²SCAN single point (4 atoms, 96 k-points): 10 s on 4 vCPUs (AMD EPYC 7R43).", "Our DFT code, HSE06 single point (4 atoms, 108 k-points): 9 s on 16 vCPUs (Intel Xeon).", "Our DFT code, r²SCAN single point with band energies (4 atoms, 216 k-points, bands at 4 k-points): 4 s on 4 vCPUs (AMD EPYC 9R45).", "Our DFT code, r²SCAN DFPT Γ-point phonons, permittivity and Born charges with their ground state (4 atoms, 245 k-points, further k-points of its own for the field's response): 20 s on 4 vCPUs (AMD EPYC 9R45).", "pydefect, finite-size charge corrections, 13 runs: 2 to 3 s each on 4 vCPUs, summing to 28 s.", "Its runs, timed or not, include those on the perfect crystal, and the semilocal search for the defect's structures."]}}